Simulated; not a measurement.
{"formula": "Na2PtH8", "space_group": "C2/m", "property": "Bader charges", "method": {"name": "r²SCAN, with Bader's analysis of the density", "program": "our DFT code", "known_error": "In our tests on over 100 crystals, our DFT code's and VASP's mean charges of an element differed by 0.01 e in the median, and by about 0.3 e at most, in perchlorates, where our DFT code's match a calculation with all the electrons."}, "notes": ["Sites are numbered by element in the order of the structure's list, and are given only where an element's atoms differ by 0.05 e or more.", "A Bader charge is not an oxidation state: in a salt it's usually smaller, and in an alloy it also counts how the atoms share the space.", "Our own script averages the atoms' charges, and gives any maximum of the density on a bond between two like atoms of a non-metal or metalloid to those atoms.", "The values leave out spin–orbit coupling.", "The remaining notes are on the crystal's structure and ground state.", "The gap in r²SCAN is typically 20 to 30% too narrow, by our tests.", "With spin–orbit coupling a gap in r²SCAN is usually too narrow, so it needn't be nearer the real one than the gap without."], "values": {"mean_charges_e": {"Na": 0.88, "Pt": -0.01, "H": -0.22}, "charges_of_unlike_sites_e": {"H1": -0.29, "H2": -0.03, "H3": -0.28}, "mean_basin_volumes_Å3": {"Na": 10.1, "Pt": 22.8, "H": 8.3}}, "structure": {"cell": {"a": 9.316, "b": 5.182, "c": 5.551, "beta": 125.01}, "sites": [["Na", "4i", 0.2465, 0, 0.7443], ["Pt", "2a", 0, 0, 0], ["H", "4i", 0.2068, 0, 0.2736], ["H", "4i", 0.4898, 0, 0.4246], ["H", "8j", 0.0383, 0.2222, 0.8357]], "relaxed_in": "r²SCAN", "starting_structure": "a calculated one from the Alexandria database"}, "ground_state": {"method": "r²SCAN", "program": "our DFT code", "energy_above_hull_meV_per_atom": 51, "magnetic_order": "none"}, "run_times": {"this_property": ["Our DFT code, r²SCAN single point with Bader charges (11 atoms, 7×7×7 k-mesh): 16 s on 4 vCPUs (Intel Xeon)."]}}